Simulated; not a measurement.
{"formula": "CaAuZn11", "space_group": "C2/m", "property": "plasma frequency and Fermi velocity", "method": {"name": "r²SCAN", "program": "The DFT code and BoltzTraP2 26.3.1", "known_error": "In our tests on 28 metals, its plasma frequencies missed the measured ones by 13% in the median and were mostly too high, most of all in the magnets Fe and FeSn, at 1.7 and 2.6 times the measured."}, "notes": ["BoltzTraP2 interpolated the bands from 6280 irreducible k-points. The sums over the Fermi surface are at 300 K, without spin–orbit coupling. The plasma frequency is Drude's, unscreened. All electrons are taken to have one mean free path λ, which isn't calculated. Correlations that make electrons heavier are left out."], "structure": {"cell": {"a": 5.179, "b": 12.649, "c": 6.756, "beta": 112.3}, "sites": [["Ca", "2a", 0, 0, 0], ["Au", "2c", 0, 0, 0.5], ["Zn", "2d", 0, 0.5, 0.5], ["Zn", "4e", 0.25, 0.25, 0], ["Zn", "8j", 0.103, 0.3873, 0.2175], ["Zn", "8j", 0.1864, 0.1788, 0.3542]], "relaxed_in": "r²SCAN", "starting_structure": "a calculated one from the Alexandria database"}, "values": {"plasma_frequency_eV": 5.98, "rms_fermi_velocity_1e5_m_per_s": 7.87, "resistivity_times_mean_free_path_1e-16_ohm_m2": 11.7, "lowest_plasma_frequency_eV": 5.35, "highest_plasma_frequency_eV": 6.71, "resistivity_times_mean_free_path_along_best_axis_1e-16_ohm_m2": 10.2, "resistivity_times_mean_free_path_along_worst_axis_1e-16_ohm_m2": 13.6}, "ground_state": {"method": "r²SCAN", "program": "dft", "energy_above_hull_meV_per_atom": 52, "magnetic_order": "none"}, "notes_on_the_results": {"notes": ["The plasma frequency is 6.71 eV at 6° from a, 5.82 at 6° from the normal to the ab plane and 5.35 along b, with a root mean square of 5.98. On their own k-mesh, these sums have 0.35 states per eV and atom at the Fermi level.", "The resistivity times λ is 10.2 × 10⁻¹⁶ Ω m² at 4° from a, 11.8 at 4° from the normal to the ab plane and 13.6 along b, with a harmonic mean of 11.7."]}, "run_times": {"this_property": ["r²SCAN single point with band energies, 13 runs (13 atoms, 240 k-points): from 20 s (bands at 125 k-points) to 52 s (bands at 1,570 k-points) on 16 vCPUs (AMD EPYC), summing to 7.7 min.", "BoltzTraP2, band interpolation and Boltzmann transport, 4 runs (13 atoms, 7 bands): from 9 s (125 irreducible k-points) to 26 s (2,215 irreducible k-points) on 4 vCPUs (Intel Xeon), summing to 59 s.", "BoltzTraP2, band interpolation and Boltzmann transport (13 atoms, 7 bands, 6,280 irreducible k-points): 1.7 min on 32 vCPUs (AMD EPYC).", "Together these used 3.0 vCPU-hours."]}}